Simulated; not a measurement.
{"formula": "BaCaMgAsP", "space_group": "Cmc2_1", "property": "point defect", "of": {"defect": "C on P's site"}, "method": {"name": "DD-RSH-CAM supercell at one k-point, with the atoms held where r²SCAN+rVV10 left them after a search in PBEsol, and corrected for its size", "program": "VASP 6.6.1, with our DFT code for the band gap and the permittivities, and pydefect 0.10.1 for the correction", "known_error": "Four deep acceptors' levels were 0.4 to 1.2 eV deeper than measured."}, "notes": ["Charges from +1 to −1 were calculated, in a supercell of 50 atoms whose images lie 11.3 Å apart. There, at one mean-value k-point, away from Γ, VASP relaxed ten defect structures with PBEsol, and then, with r²SCAN+rVV10, the best at each charge that the defect held. A relaxation stops, often at its first step in the second functional, once it is predicted to gain under 4 meV more in the first or 8 meV in the second, and that gain is counted. One that runs out of steps may have up to 50 meV left. The size correction (after Kumagai and Oba) uses a static permittivity of 14.7 to 17.4 by axis.", "Only the nearest neighbours are listed, so longer bonds may be left out."], "caution": "The crystal's structure or ground state is in some doubt; see the notes after the results.", "structure": {"cell": {"a": 4.394, "b": 17.381, "c": 7.118}, "sites": [["Ba", "4a", 0, 0.2018, 0], ["Ca", "4a", 0, 0.0287, 0.309], ["Mg", "4a", 0, 0.4066, 0.1412], ["As", "4a", 0, 0.4443, 0.5171], ["P", "4a", 0, 0.1613, 0.5511]], "relaxed_in": "r²SCAN+rVV10", "starting_structure": "a calculated one from the Open Quantum Materials Database"}, "values": {"host_band_gap_eV": 1.46, "stable_charges": [0, -1], "transition_levels": [{"charges": "0/-1", "above_valence_band_eV": 0.84, "below_conduction_band_eV": 0.62}]}, "ground_state": {"method": "r²SCAN+rVV10", "program": "our DFT code", "energy_above_hull_meV_per_atom": 4, "magnetic_order": "none"}, "notes_on_the_results": {"notes": ["VASP then ran DD-RSH-CAM on three of the defect's structures and on the perfect cell, with the atoms held. Those are the states that were stable in r²SCAN or might become so, and the hybrid hasn't tested any other charge. The valence-band top is the perfect cell's highest level, moved by r²SCAN's step from its k-point to the true top, and the gap of 1.5 eV is DD-RSH-CAM's by our DFT code. DD-RSH-CAM's share of exact exchange falls from 100% at short range to 13% at long range, which is the inverse of the crystal's electronic permittivity, and is half way between at 0.4 Å.", "As the Fermi level rises through the gap, the defect's charge goes from 0 to −1. (0/−1) lies 0.84 eV above the valence-band top and 0.62 eV below the conduction-band bottom. No positive state was found to be stable in the gap.", "Counting from the valence-band top, the study from r²SCAN+rVV10's energies, in HSE06's gap of 1.3 eV, has (0/−1) at 0.65 eV. That puts (0/−1) 0.67 eV below HSE06's conduction-band bottom.", "At a charge of −1, it has 2 Mg at 2.26 Å, 1 Ca at 2.63 Å and 3 Ba at 2.97 to 3.11 Å, where P had 2 Mg at 2.57 Å, 1 Ca at 2.88 Å and 3 Ba at 3.26 Å. At a charge of 0, with one unpaired electron and 74% of the atoms' spin on one C, it has 2 Mg at 2.27 Å, 1 Ca at 2.66 Å and 3 Ba at 2.91 to 3.42 Å, where P had 2 Mg at 2.57 Å, 1 Ca at 2.88 Å and 3 Ba at 3.26 Å, and lies 0.4 Å off the site.", "The remaining notes are on the crystal's structure and ground state.", "At its size, the gap in r²SCAN+rVV10 is typically 20 to 40% too narrow, by our tests, and can be under half the real one."]}, "run_times": {"this_property": ["Our DFT code, r²SCAN DFPT permittivity and Born charges with their ground state (10 atoms, 120 k-points, further k-points of its own for the field's response): 30 s on 16 vCPUs (AMD EPYC).", "Our DFT code, RPA@r²SCAN dielectric matrix at one q-point with its ground state (10 atoms, 4 k-points, 1,134 empty bands, 150 eV screening cutoff): 48 s on 16 vCPUs (Intel Xeon).", "Our DFT code, DD-RSH-CAM single point (10 atoms, 48 k-points): 71 s on 16 vCPUs (Intel Xeon).", "Our DFT code, DD-RSH-CAM's screened stand-in single point with band energies (10 atoms, 48 k-points, bands at 3 k-points): 1.8 min on 16 vCPUs (Intel Xeon).", "Our DFT code, r²SCAN single point, 2 runs (10 atoms): 15 s (40 k-points) and 27 s (162 k-points) on 4 vCPUs (AMD EPYC).", "Our DFT code, r²SCAN single point with band energies, 2 runs (10 atoms, 40 k-points): 12 s (bands at 8 k-points) and 29 s (bands at 63 k-points) on 4 vCPUs (AMD EPYC).", "Our DFT code, HSE06 single point with band energies (10 atoms, 48 k-points, bands at 2 k-points): 2.2 min on 16 vCPUs (Intel Xeon).", "Our DFT code, r²SCAN single point with band energies (10 atoms, 80 k-points, bands at 4 k-points): 15 s on 4 vCPUs (Intel Xeon).", "Our DFT code, r²SCAN DFPT Γ-point phonons, permittivity and Born charges with their ground state (10 atoms, 120 k-points, further k-points of its own for the field's response): 2.9 min on 16 vCPUs (Intel Xeon).", "pydefect, finite-size charge corrections, 16 runs: 2 to 3 s each on 4 vCPUs, summing to 40 s.", "Its runs, timed or not, include those on the perfect crystal, and the semilocal search for the defect's structures."]}}